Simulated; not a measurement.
{"formula": "Cr2(CN2)3", "space_group": "R-3c", "property": "band gap", "method": {"name": "HSE06, without phonons or spin–orbit coupling", "program": "dft", "known_error": "In our tests on 44 magnetic insulators of 3d metals, HSE06 missed the measured gap, mostly an edge of absorption, by 0.7 eV on average, and was usually too wide."}, "notes": ["The least direct gap is taken within one spin.", "HSE06's band edges were sought on its k-mesh, at points where the ground state's bands lie at or near their edges, and where its own levels pointed to a narrower gap. So a place that symmetry doesn't fix is usually taken from those bands, and is only rough.", "HSE06 can open a false gap in a magnetic chalcogenide, pnictide or intermetallic compound of V, Cr, Fe, Co or Ni that is really a metal, or make a real gap far too wide: in one of our tests three times the measured one.", "Excitations within a partly filled d shell can absorb light far below this gap.", "Coordinates of k are in the reciprocal axes of the conventional cell.", "The remaining notes are on the crystal's structure and ground state.", "r²SCAN can choose the wrong magnetic order, or give one to a crystal that really has none."], "values": {"band_gap_eV": 3.0, "gap_type": "indirect", "valence_top_at": "near k = (0.25, 0.04, 0.08)", "conduction_bottom_at": "near k = (0, 0.25, 0.5)", "least_direct_gap_eV": 3.07, "least_direct_gap_at": "near k = (0.25, 0.04, 0.08)"}, "structure": {"cell": {"a": 5.497, "c": 27.956}, "sites": [["Cr", "12c", 0, 0, 0.1653], ["C", "18e", 0.3166, 0, 0.25], ["N", "36f", 0.0018, 0.381, 0.5405]], "relaxed_in": "r²SCAN", "starting_structure": "a calculated one from the Materials Project"}, "ground_state": {"method": "r²SCAN", "program": "dft", "energy_above_hull_meV_per_atom": 51, "band_gap_eV": 1.85, "magnetic_order": "ferromagnetic"}, "notes_on_the_results": {"notes": ["At their nearest, the two edges' k-points lie 0.14 Å⁻¹ apart.", "Both edges belong to the majority spin."]}, "run_times": {"this_property": ["HSE06 single point with band energies (22 atoms, 32 k-points, bands at 2 k-points, spin-polarised): 52 s on 16 vCPUs (AMD EPYC)."]}}